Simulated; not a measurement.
{"kind": "a ferroelectric domain wall's energy and its barrier to moving", "material": "CuI", "phase": "wurtzite (P6₃mc), whose non-polar parent has flat hexagonal layers. That phase is assumed, and needn't be the stable one, nor switch in practice", "condition": "a bulk crystal strained across its polar axis, by +3% in both directions, with c relaxed, as in a film", "wall": "180° wall on (31-40), an IDB* with a kink every 3½ cells, whose step moves those kinks", "method": "Plane-wave PAW DFT at 0 K, with no applied field and no zero-point energy, in our DFT code, whose builds are named with the runs below. The main method is r²SCAN+rVV10, on whose forces the structures were relaxed. The periodic cell has 140 sites and two walls, and is 36 Å long. Its first two vectors are the single domain's, and its third was free, under that domain's own stress, so that the energies are enthalpies. The two domains were joined at a plane and relaxed, from 3 starts. The learned potential PET-MAD then relaxed 15 shaken or shifted copies of one wall, and DFT tried 2 of the other forms that it found. The step is a climbing elastic band of 9 images, on which one wall moves by 1.04 Å to its next like place, everywhere at once. PET-MAD relaxed 4 starting paths, and DFT 2 of them, with steps that the potential proposed. All that was done again in r²SCAN and PBEsol, each from its own relaxed crystal. The values in LDA and HSE06 are single points on the main method's structures, stretched to each one's own lattice, which tend to agree better than separate relaxations would. Our DFT code's energies are on a 3×2×1 k-mesh through Γ, where the relaxations had it shifted, at a cutoff of 450 eV (360 in HSE06). Its search for lower electronic states was on for each of those points, which were closed shells, without spin. A real wall moves far more easily, by small nuclei and with the help of heat.", "numerical_checks": "In a few early wurtzites and PbTiO₃, VASP's wall energies and barriers on the same structures lay within 3% of these. In 19 walls a search three times as wide changed no energy by over 0.1%, and lowered no barrier by over 3.4 mJ/m² (7%). In short cells of 17 wurtzites and PbTiO₃ the RPA's wall energies lay 3 to 14% over r²SCAN's, and its barriers within 9%. In AgI, CuI and CuBr its energies were 25 to 290% higher, and its barriers up to 41%. In nine fluorites its energies lay within 3%, but for the Pbca wall's, which were about 10 mJ/m² (35 to 71%) lower, and its barriers were up to 54% higher. In longer cells GaN's values moved by under 1%, and the energy and barrier of PbTiO₃'s 90° wall by 1.5 and 11%.", "series": ["The 180° wall on (31-40), an IDB* with a kink every 3½ cells, whose step moves those kinks, in bulk CuI that is strained across its polar axis, changing the biaxial strain"], "lab_check": "No measured barrier or binding energy was found, nor any directly measured wall energy, so those are unchecked. The main method met five of six marks on walls' structure and gap, which were set beforehand. At GaN's (10-10) wall one domain's Ga layers lie 7.5 pm along c from the other's N layers, against a measured 8 ± 1 (7% less), and the wall expands by 4.7 pm, against 0 ± 4, which is the miss (1.7% of the planes' spacing; Labat et al., doi:10.1021/acsnano.5b03857). That plane is lower than (11-20), as is seen. The gap there is unchanged within 0.4%, where luminescence suggests a fall of 0.55% (arXiv:1607.04036). That met its mark only barely, so small changes of a gap shouldn't be trusted. In GaN with 31% Sc, the steps between facing columns are 2% larger for the metals, and 15% smaller for N, than those imaged in a film that its authors modelled at that share (arXiv:2312.08645).", "wall_energy_mJ_per_m2": {"r²SCAN+rVV10": 40.0, "r²SCAN": 43.9, "PBEsol": 44.5, "LDA": 53.8, "HSE06": 78.5}, "barrier_to_one_step_mJ_per_m2": {"r²SCAN+rVV10": 27.4, "r²SCAN": 23.4, "PBEsol": 30.1, "LDA": 35.6, "HSE06": 11.1}, "agreement": "The methods agree on the sign of the wall's energy, and span 49% of the largest value. The methods agree on the sign of the barrier, and span 69% of the largest value.", "frame": "The wall lies in the xy plane, with the domain A above it and B below, and a step moves it upwards, so that B grows. From the non-polar parent, A's cations are shifted against its anions towards +x, and B's towards −x, and at a 90° wall both towards +z as well. A row is a line of atoms along x.", "in_r²SCAN+rVV10": {"single_domain": {"lattice_Å": {"a": 4.337, "c": 6.812}, "tensile_stress_GPa": {"a": 2.3, "c": 0.0}, "change_of_polarisation_as_the_wall_passes_by_Berry_phases_µC_per_cm2": 49.4}, "expansion_across_the_wall_pm": -7, "offset_of_A's_cation_lattice_from_B's_along_x_and_y_pm": [187, -2], "rows_across_the_wall": {"columns": "element, height above the wall (Å), shift along x (Å) from the middle of its three anions in the basal plane and the two along c", "rows": ["Cu -8.5 -0.799", "Cu -8.2 -0.801", "Cu -7.5 -0.800", "Cu -7.1 -0.803", "Cu -6.4 -0.800", "Cu -6.1 -0.804", "Cu -5.4 -0.798", "Cu -5.0 -0.803", "Cu -4.3 -0.798", "Cu -4.0 -0.800", "Cu -3.3 -0.793", "Cu -3.0 -0.800", "Cu -2.3 -0.880", "Cu -1.9 -0.798", "Cu -1.2 -0.883", "Cu -0.9 -0.881", "Cu -0.2 -0.883", "Cu 0.2 0.883", "Cu 0.9 0.881", "Cu 1.2 0.883", "Cu 1.9 0.798", "Cu 2.3 0.881", "Cu 3.0 0.800", "Cu 3.3 0.793", "Cu 4.0 0.801", "Cu 4.3 0.798", "Cu 5.0 0.803", "Cu 5.4 0.797", "Cu 6.1 0.803", "Cu 6.4 0.800", "Cu 7.1 0.803", "Cu 7.5 0.800", "Cu 8.2 0.802", "Cu 8.5 0.799"]}, "bonds_and_charges": {"about": "An ion's neighbours are the counter-ions within 1.27 times the mean of its three shortest bonds.", "in_a_domain": {"Cu": {"ions_by_number_of_neighbours": {"4": 2}, "shortest_mean_longest_bond_Å": [2.606, 2.623, 2.629], "least_and_most_Bader_charge": [0.38, 0.38]}, "I": {"least_and_most_Bader_charge": [-0.38, -0.38]}}, "within_2.9_Å_of_the_wall": {"Cu": {"ions_by_number_of_neighbours": {"4": 10}, "shortest_mean_longest_bond_Å": [2.59, 2.638, 2.688], "least_and_most_Bader_charge": [0.37, 0.38]}, "I": {"least_and_most_Bader_charge": [-0.38, -0.37]}}, "the_same_at_the_top_of_the_step": {"Cu": {"ions_by_number_of_neighbours": {"3": 1, "4": 10}, "shortest_mean_longest_bond_Å": [2.548, 2.63, 2.701], "least_and_most_Bader_charge": [0.37, 0.4]}, "I": {"least_and_most_Bader_charge": [-0.43, -0.36]}}}, "step": {"wall's_area_in_the_cell_Å2": 106.5, "images'_energies_meV": [0, 30, 121, 183, 104, 6, 119, 183, 116, 26, 0], "share_of_the_step's_dipole_by_formal_charges": [0.0, 0.01, 0.09, 0.25, 0.42, 0.5, 0.59, 0.75, 0.91, 0.99, 1.0], "furthest_move": "Cu, by 1.92 Å", "order": "The cell's 2 moving rows go one after another."}}, "in_r²SCAN": {"lattice_Å": {"a": 4.371, "c": 6.862}, "tensile_stress_GPa": {"a": 2.2, "c": 0.0}, "change_of_polarisation_as_the_wall_passes_by_Berry_phases_µC_per_cm2": 48.7}, "in_PBEsol": {"lattice_Å": {"a": 4.313, "c": 6.754}, "tensile_stress_GPa": {"a": 2.4, "c": 0.0}, "change_of_polarisation_as_the_wall_passes_by_Berry_phases_µC_per_cm2": 50.2}, "band_edges": {"about": "On the k-mesh, with the potentials lined up in the middles of the domains.", "r²SCAN+rVV10": {"gap_of_a_single_domain_eV": 1.654, "gap_of_the_cell_with_walls_eV": 1.638, "shifts_of_its_valence_and_conduction_edges_eV": [-0.03, -0.05]}, "HSE06": {"gap_of_a_single_domain_eV": 2.597, "gap_of_the_cell_with_walls_eV": 2.56, "shifts_of_its_valence_and_conduction_edges_eV": [-0.02, -0.06]}}, "structure_in_r²SCAN+rVV10": {"about": "The atoms within 5.5 Å of the plane where the domains were joined, in Å.", "cell": [[6.812, 0.0, 0.0], [0.0, 15.637, 0.0], [0.0, 8.982, 36.327]], "atoms": ["Cu 2.380 -1.320 -5.307", "I -0.226 -1.334 -5.379", "Cu -1.027 7.684 -5.011", "I 3.180 7.707 -5.002", "Cu 2.381 10.109 -4.267", "I -0.225 10.090 -4.325", "Cu -1.025 3.530 -4.017", "I 3.184 3.473 -3.947", "Cu 2.389 5.875 -3.292", "I -0.218 5.891 -3.266", "Cu -1.031 -0.741 -2.958", "I 3.177 -0.715 -2.878", "Cu 2.350 1.702 -2.118", "I -0.237 1.670 -2.319", "Cu -1.027 10.655 -1.892", "I 3.179 10.722 -1.837", "Cu 2.347 13.140 -1.074", "I -0.236 13.075 -1.252", "Cu -1.055 6.337 -0.772", "I 3.173 6.565 -0.870", "Cu 2.348 8.975 -0.011", "I -0.232 8.826 -0.197", "Cu 0.871 2.194 0.007", "I 3.452 2.343 0.195", "Cu 4.275 4.832 0.766", "I 0.047 4.604 0.865", "Cu 0.872 13.664 1.074", "I 3.455 13.731 1.251", "Cu 4.247 0.514 1.891", "I 0.040 0.447 1.834", "Cu 0.871 9.467 2.116", "I 3.457 9.499 2.314", "Cu 4.251 11.910 2.957", "I 0.043 11.883 2.880", "Cu 0.831 5.294 3.287", "I 3.439 5.279 3.261", "Cu 4.246 7.639 4.011", "I 0.037 7.696 3.943", "Cu 0.838 1.059 4.264", "I 3.445 1.077 4.325", "Cu 4.247 3.485 5.005", "I 0.040 3.463 4.996", "Cu 0.839 12.486 5.311", "I 3.445 12.503 5.377"]}, "run_times": ["r²SCAN+rVV10 relaxation of the unit cell in our DFT code, with starts or steps proposed by the learned potential PET-MAD, and its Berry phases, 2 runs (4 atoms): 41 to 59 s each on 8 vCPUs (AMD EPYC).", "r²SCAN+rVV10 relaxations and elastic bands of a clean wall in our DFT code, with starts or steps proposed by the learned potential PET-MAD (140 atoms): 9,925 s on 16 vCPUs (Intel Xeon).", "r²SCAN+rVV10 single points in our DFT code, with a search for lower electronic states (140 atoms): 934 s on 16 vCPUs (AMD EPYC).", "LDA relaxation of the unit cell in our DFT code, with starts or steps proposed by the learned potential PET-MAD, and its Berry phases, 2 runs (4 atoms): 45 to 162 s each on 8 vCPUs (AMD EPYC, Intel Xeon).", "LDA single points in our DFT code, with a search for lower electronic states (140 atoms): 424 s on 16 vCPUs (Intel Xeon).", "HSE06 relaxation of the unit cell in our DFT code, with starts or steps proposed by the learned potential PET-MAD, 2 runs (4 atoms): 43 to 104 s each on 8 vCPUs (AMD EPYC, Intel Xeon).", "HSE06 single points in our DFT code, with a search for lower electronic states (140 atoms): 15,110 s on 32 vCPUs (Intel Xeon).", "r²SCAN relaxation of the unit cell in our DFT code, with starts or steps proposed by the learned potential PET-MAD, and its Berry phases, 2 runs (4 atoms): 56 to 225 s each on 8 vCPUs (AMD EPYC, Intel Xeon).", "r²SCAN relaxations and elastic bands of a clean wall in our DFT code, with starts or steps proposed by the learned potential PET-MAD (140 atoms): 8,640 s on 16 vCPUs (Intel Xeon 6975P-C).", "r²SCAN single points in our DFT code, with a search for lower electronic states (140 atoms): 1,053 s on 16 vCPUs (AMD EPYC).", "PBEsol relaxation of the unit cell in our DFT code, with starts or steps proposed by the learned potential PET-MAD, and its Berry phases, 2 runs (4 atoms): 56 to 235 s each on 8 vCPUs (AMD EPYC, Intel Xeon).", "PBEsol relaxations and elastic bands of a clean wall in our DFT code, with starts or steps proposed by the learned potential PET-MAD (140 atoms): 10,111 s on 16 vCPUs (Intel Xeon).", "PBEsol single points in our DFT code, with a search for lower electronic states (140 atoms): 234 s on 16 vCPUs (AMD EPYC)."]}